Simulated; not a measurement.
{"formula": "Sr2Fe(CN)2", "space_group": "Ibam", "property": "spin–orbit splittings at the band edges", "method": {"name": "r²SCAN with spin–orbit coupling", "program": "dft", "known_error": "In our tests on 11 semiconductors with no atom heavier than tellurium, r²SCAN's split-off energies were typically 5% under the measured ones (in Carrier and Wei, arXiv:cond-mat/0403409), while its gaps are usually too narrow, and its spin splittings have had only one test against measurement (Sakano et al., arXiv:1205.3005)."}, "notes": ["The bands, and so the gap, were made self-consistent with spin–orbit coupling, with no atom moved.", "The crystal has an inversion, which with time reversal keeps every level twofold, so no band's spins are split.", "Coordinates of k are in the reciprocal axes of the conventional cell.", "The remaining notes are on the crystal's structure and ground state.", "r²SCAN puts the magnetic metals Cr, Fe and Co too low in energy beside many of their compounds, so this crystal's energy above the hull may be too high."], "structure": {"cell": {"a": 7.563, "b": 10.379, "c": 5.093}, "sites": [["Sr", "8j", 0.1563, 0.35, 0], ["Fe", "4a", 0, 0, 0.25], ["C", "8j", 0.1577, 0.0717, 0], ["N", "8j", 0.1831, 0.6203, 0]], "relaxed_in": "r²SCAN", "starting_structure": "a calculated one, made by putting other elements into a structure from the Materials Project or the Crystallography Open Database and relaxing it with the learned potential PET-OMat"}, "values": {"r²SCAN_gap_without_the_coupling_eV": 0.91, "r²SCAN_gap_with_the_coupling_eV": 0.91, "valence_top_at": "near k = (0, 0.02, 0.52)", "conduction_bottom_at": "near k = (0.5, 0.5, 0.21)", "valence_spin_splitting_meV": 0, "valence_spin_splitting_coefficient_α_eV_Å": 0, "conduction_spin_splitting_meV": 0, "conduction_spin_splitting_coefficient_α_eV_Å": 0}, "ground_state": {"method": "r²SCAN", "program": "dft", "energy_above_hull_meV_per_atom": 8, "magnetic_order": "none"}, "notes_on_the_results": {"notes": ["Without the coupling, neither edge is a threefold level that lies clear of the other bands, so no split-off energy is given.", "The remaining notes are on the crystal's structure and ground state.", "At its size, the gap in r²SCAN is typically 20 to 40% too narrow, by our tests, and can be under half the real one."]}, "run_times": {"this_property": ["r²SCAN+SOC single point with band energies (14 atoms, 96 k-points, with a search for the band edges over many further k-points): 11 s on 16 vCPUs (AMD EPYC)."]}}